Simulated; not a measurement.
{"formula": "BaAlF6", "space_group": "Fm-3m", "property": "lattice thermal conductivity", "of": {"temperature_K": 300}, "method": {"name": "harmonic phonons by finite displacements in r²SCAN", "program": "Our DFT code for the forces and phonopy 4.13 for the interpolation, with our own scripts for the force constants and sums", "known_error": "In our tests of r²SCAN, 11 of 136 crystals with a measured structure had an imaginary mode, and in 7 crystals whose lowest mode was at 20i to 73i cm⁻¹, VASP's lay within 9 cm⁻¹ of it."}, "notes": ["Its magnetic state has less symmetry than its space group, as has any distortion that comes with it, which can split modes, and where it makes two kinds of one named point, the softer is listed.", "The electrons are smeared by 0.15 eV, which weakens any anomaly that comes from the Fermi surface.", "The k-points can move a metal's low modes far: in our tests a denser mesh raised one by half in one metal, and made a large imaginary one real in another.", "The spectrum is that of this magnetic state, and weak moments that the real metal lacks could hide an instability.", "The remaining notes are on the crystal's structure and ground state.", "By the formula's charges, its anions' p bands have holes, which r²SCAN tends to spread too far. A real crystal would probably trap those, on single anions or between two, and so have a wider gap.", "r²SCAN can choose the wrong magnetic order, or give one to a crystal that really has none."], "caution": "Some of these results are doubtful; see the notes after them.", "structure": {"cell": {"a": 8.781}, "sites": [["Ba", "4a", 0, 0, 0], ["Al", "4b", 0.5, 0.5, 0.5], ["F", "24e", 0.2957, 0, 0]], "relaxed_in": "r²SCAN", "starting_structure": "a calculated one from the Alexandria database"}, "values": {"conductivity_W_per_m_K": null}, "ground_state": {"method": "r²SCAN", "program": "our DFT code", "energy_above_hull_meV_per_atom": 193, "magnetic_order": "antiferromagnetic", "kind_of_order_is_decided_in_this_method": false}, "notes_on_the_results": {"notes": ["Those differ slightly, which adds to the error of any difference between the runs, and can by itself fail a check.", "No conductivity was calculated, since the Boltzmann equation needs every phonon to be real.", "There are imaginary modes at 4 of the 4 wavevectors that were calculated. The lowest calculated mode is 22i cm⁻¹ at Γ. It has 100% of its kinetic energy on F. F moves furthest. So in r²SCAN the crystal would distort at 0 K, but that functional can invent such a mode in a magnetic metal. In our test it gave a stable ferromagnet (hcp Co) a mode of about 250i cm⁻¹ in two codes, where PBEsol has a real one at 266 cm⁻¹.", "The remaining notes are on the crystal's structure and ground state.", "Another structure of this formula, one from Alexandria in space group R-3m, lies 111 meV per atom below the crystal.", "The magnetic order is undecided, since the lowest states are too close to rank with confidence."]}, "run_times": {"this_property": ["Our DFT code, r²SCAN single point, 55 runs (spin-polarised): from 15 s (16 atoms, 256 k-points) to 8.6 min (32 atoms, 432 k-points) on 16 vCPUs, summing to 2.6 h.", "Our DFT code, r²SCAN single point, with its SCF unconverged (32 atoms, 432 k-points, spin-polarised): 98 min on 16 vCPUs (Intel Xeon).", "Our DFT code, r²SCAN single point (32 atoms, 432 k-points, spin-polarised): 38 min on 16 vCPUs (Intel Xeon).", "phonopy, phonon spectrum and thermal properties from given force constants (8 atoms): 2 s on 4 vCPUs (AMD EPYC).", "phonopy, phonon density of states from given force constants (8 atoms): 1 s on 4 vCPUs (AMD EPYC).", "Together these used 77 vCPU-hours."]}}